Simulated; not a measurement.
{"property": "formation energy and charge levels of a defect in a 2D semiconductor or insulator", "host": "monolayer MoTe₂ (2H)", "formula": "MoTe2", "defect": "an interstitial of B inside the layer", "symbol": "B_i", "series": ["Interstitials in monolayer MoTe₂, with what is put in changing", "Monolayers with B as an interstitial, with the host changing"], "method": "Plane-wave PAW DFT in our DFT code, on a free-standing monolayer that repeats only in its plane, with no symmetry and no vibrations. r²SCAN+rVV10 made 99 rough relaxations in a cell of 36 sites at one k-point, from different sites, remade bonds, random moves and net spins, and from the lowest neutral shapes among 120 relaxations in the learned potential PET-MAD and in another. r²SCAN+rVV10 relaxed the lowest few at each charge in the main cell of 108 sites at Γ, and HSE06, which has no dispersion here, relaxed the lowest few of those, and each charge's shape at the next. r²SCAN+rVV10 also tried HSE06's lowest. rev-vdW-DF2 relaxed only r²SCAN+rVV10's lowest, or failing that HSE06's. Each of these three functionals has its own lattice, which is held. Forces were brought under 0.025 eV/Å. The charges from −2 to +2 were tried. The screened hybrid is a single point on HSE06's structure. It is r²SCAN with a share of exact exchange that follows the sheet's calculated screening, from 5% at short range to 100% at long range. Spin–orbit coupling is only in the values that name it, which are single points with any moment along the normal. Each listed charge's lowest state in the main cell was tested by our DFT code's search for lower electronic states. A charged cell is corrected to a lone defect by our own form of the dielectric-slab correction (after Komsa and others, Phys. Rev. X 4, 031044), with r²SCAN+rVV10's static polarisabilities and the far atoms' potentials.", "lab_check_and_known_error": "This kind missed its lab check for levels, sites and ionisation energies, and passed it for the type of doping. The levels were measured by tunnelling in Mo and W dichalcogenides on substrates, while these sheets are free, and are themselves uncertain by 0.1 to 0.35 eV. With spin–orbit shifts added, HSE06's one-electron levels missed 21 measured depths by 0.30 eV on average (14% of the gap, against a mark of 10%), mostly by being shallower, and ordered 87% of clearly different pairs rightly. Its charge transition levels missed 12 by 0.29 eV (15%), the screened hybrid's by 0.27 (14%), and both ordered only 55% rightly. HSE06 had the measured type of doping in 24 of 26 cases, and the site, shape or spin in 10 of 14, some of them measured on thicker crystals, and two hosts' ionisation energies missed by 3% on average. Before doubtful measurements were set aside those were 25 of 29, 10 of 15 and, for three hosts, 6%. No formation energy was checked against a measurement. In r²SCAN+rVV10, and mostly in Mo and W dichalcogenides, a cell about twice as large moved formation energies and levels by 0.02 eV on average (under 1% of the mean energy or gap), though a shallow carrier's can move by 0.2. In that functional VASP repeated 49 formation energies to 0.02 eV on average (0.7% of their mean size), and 99 levels to under 0.01 eV (0.3% of the gap). In 59 cases from across this kind, a search with three times the starts found an HSE06 state that was over 0.1 eV lower (4% of a typical gap) at 10 of 195 charges, by up to 0.85 eV, though at none in a Mo or W dichalcogenide.", "definitions": "A defect counts as named while its guests stay near their sites and no other atom leaves its own by most of a bond. Other defects of the same atoms, such as swaps, weren't searched in full. Charge transition levels are thermodynamic, between the lowest shapes and spins found at each charge, and include the weakly screened energy of charging a sheet in vacuum. Of the band gaps, only the screened hybrid's and G₀W₀'s have that energy too, so a level just beyond another method's edge (a negative depth) can be inside a free sheet's gap. The screened hybrid's depths can be a few tenths of an eV too large, as its gap is mostly wider than G₀W₀'s and lacks spin–orbit coupling. A substrate or a dielectric would narrow the gap, and make donors and acceptors shallower. A carrier spreads over the cell if its mean weight on the outer half of the atoms is over 60% of that on all. A charge that is only such a carrier isn't counted, and a method that doesn't hold a charge has no value for its levels. A defect that is positive at mid-gap acts as a donor, and one that is negative as an acceptor, while a neutral one may still be a deep trap. There two charges are given where a level lies within 0.1 eV, and a neutral defect's spread carrier counts as given up. The screening length is 2π times the in-plane polarisability. One-electron levels are Kohn–Sham eigenvalues above that method's valence band, aligned by the far atoms with no charge correction. They're among the ten bands on either side of the last filled one, less those that spread over the cell. Without spin or spin–orbit coupling each holds two electrons. HSE06's solid reservoirs have r²SCAN+rVV10's cells, which are scaled to its own minimum unless they hold layers, chains or molecules. In a limit that is rich in one of the host's elements, the monolayer sets the other's, and no further compound is considered. A method in which the monolayer is unstable against its elements has no such limits. Heights count from the bent sheet, and nearest atoms are in Å from the defect's middle, with z along the normal. Moments are Hirshfeld's. A small v is a vacancy.", "notes": ["At the charge +2, r²SCAN+rVV10 didn't hold a further hole at the defect.", "In r²SCAN+rVV10 the level to the charge -2 lies well inside the conduction band, and isn't listed."], "host_values": {"lattice_constants_Å": {"HSE06": [3.512], "r²SCAN+rVV10": [3.54], "rev-vdW-DF2": [3.538]}, "bonds_in_HSE06_Å": {"Mo–Te": [2.7]}, "band_gap_eV": {"HSE06": 1.57, "screened hybrid": 1.9, "r²SCAN+rVV10": 1.17, "rev-vdW-DF2": 1.11, "r²SCAN+rVV10 with spin–orbit coupling": 1.04, "G₀W₀ from r²SCAN, on HSE06's structure": 1.67}, "valence_band_from_the_vacuum_eV": {"HSE06": -5.22, "screened hybrid": -5.4, "r²SCAN+rVV10": -5.08, "rev-vdW-DF2": -5.08, "r²SCAN+rVV10 with spin–orbit coupling": -4.95}, "static_screening_length_in_r²SCAN+rVV10_Å": 67.6, "carriers_trapped_by_the_perfect_sheet": {"about": "In the same cells and methods, the sheet with no defect was searched for a pair of holes or of electrons that traps itself, from joined atoms and broken bonds, and in HSE06 for a single carrier, from a few distortions. A positive depth means that they are lower trapped than in the band, and a negative one that the state is metastable. No barrier to trapping was calculated, and none of this was checked against a measurement.", "states": [{"carriers": "an electron", "structure_in_HSE06": "No bond is made or broken. The largest moment is 0.78 μB, on Mo.", "transition": "(0/-1)", "below_the_conduction_band_eV": {"HSE06": -0.06, "screened hybrid": 0.02}}, {"carriers": "two electrons", "structure_in_HSE06": "No bond is made or broken. The largest moment is 0.80 μB, on Mo.", "transition": "(0/-2)", "below_the_conduction_band_eV": {"HSE06": -0.33, "screened hybrid": -0.24}}]}, "formation_energy_eV_per_formula_unit": {"HSE06": -1.0, "r²SCAN+rVV10": -0.66, "rev-vdW-DF2": -0.53}}, "formation_energy_when_neutral_eV": {"from α-B": {"HSE06": 1.28, "r²SCAN+rVV10": 1.43, "rev-vdW-DF2": 1.41}}, "energy_released_as_the_free_neutral_atom_joins_the_sheet_eV": {"HSE06": 4.93, "r²SCAN+rVV10": 4.87, "rev-vdW-DF2": 4.78}, "charge_with_the_Fermi_level_at_mid_gap": {"HSE06": "0", "screened hybrid": "0", "r²SCAN+rVV10": "0", "rev-vdW-DF2": "+1 or 0"}, "charges_stable_within_the_gap": {"HSE06": [1, 0, -1], "screened hybrid": [1, 0, -1]}, "charge_transition_levels": [{"transition": "(+1/0)", "from_the_vacuum_eV": {"HSE06": -4.6, "screened hybrid": -4.57, "r²SCAN+rVV10": -4.61, "rev-vdW-DF2": -4.61, "r²SCAN+rVV10 with spin–orbit coupling": -4.59}, "above_the_valence_band_eV": {"HSE06": 0.62, "screened hybrid": 0.83, "r²SCAN+rVV10": 0.47, "rev-vdW-DF2": 0.47, "r²SCAN+rVV10 with spin–orbit coupling": 0.36}, "below_the_conduction_band_eV": {"HSE06": 0.95, "screened hybrid": 1.07, "r²SCAN+rVV10": 0.71, "rev-vdW-DF2": 0.64, "r²SCAN+rVV10 with spin–orbit coupling": 0.68}}, {"transition": "(0/-1)", "from_the_vacuum_eV": {"HSE06": -4.16, "screened hybrid": -4.1, "r²SCAN+rVV10": -4.16, "rev-vdW-DF2": -4.23, "r²SCAN+rVV10 with spin–orbit coupling": -4.14}, "above_the_valence_band_eV": {"HSE06": 1.06, "screened hybrid": 1.29, "r²SCAN+rVV10": 0.92, "rev-vdW-DF2": 0.85, "r²SCAN+rVV10 with spin–orbit coupling": 0.8}, "below_the_conduction_band_eV": {"HSE06": 0.51, "screened hybrid": 0.61, "r²SCAN+rVV10": 0.25, "rev-vdW-DF2": 0.26, "r²SCAN+rVV10 with spin–orbit coupling": 0.23}}], "agreement_of_the_methods": "HSE06, r²SCAN+rVV10 and rev-vdW-DF2 agree on the sign of the formation energy from the elements, and span 0.15 eV, or 10% of the largest. HSE06, screened hybrid, r²SCAN+rVV10 and rev-vdW-DF2 agree on its charge at mid-gap, though a level lies close to there. From the vacuum, the 4 functionals' (+1/0) levels span 0.04 eV, or 3% of HSE06's gap. From the vacuum, the 4 functionals' (0/-1) levels span 0.13 eV, or 8% of HSE06's gap.", "states": [{"charge": 1, "method": "HSE06", "net_spin_μB": 0, "structure": "One B lies in the sheet's middle plane, in a hollow, with 3 Mo at 2.05 and 2.26 (×2) Å and 4 Te at 2.51 Å.", "Bader_charges_e": ["B -0.35"], "one_electron_levels_in_the_gap_eV": {"HSE06": ["1.30: empty, 68% on Mo, 27% on Te, 5% on B", "1.51: empty, 62% on Mo, 37% on Te", "1.55: empty, 70% on Mo, 29% on Te"], "r²SCAN+rVV10 with spin–orbit coupling": ["0.81 (×2): empty", "1.02 (×2): empty"]}, "charge_correction_eV": 0.66, "nearest_atoms": ["B 0.00 0.00 0.00", "Mo -1.78 -1.03 0.00", "Mo 2.16 -0.66 0.00", "Mo 0.51 2.20 0.00", "Te -1.42 1.14 1.72", "Te 0.28 -1.81 1.72", "Te 0.28 -1.81 -1.72", "Te -1.42 1.14 -1.72", "Te 2.21 1.27 1.88", "Te 2.21 1.27 -1.87", "Mo -3.20 2.20 0.00", "Mo 0.30 -3.87 0.00"]}, {"charge": 0, "method": "HSE06", "net_spin_μB": 1, "structure": "One B lies in the sheet's middle plane, in a hollow, with 3 Mo at 2.11 and 2.29 (×2) Å and 4 Te at 2.56 Å.", "largest_moments_μB": ["Mo 0.45", "Mo 0.45", "Mo -0.11", "Mo -0.11", "Mo 0.11", "Mo -0.10", "Mo 0.06"], "Bader_charges_e": ["B -0.30"], "one_electron_levels_in_the_gap_eV": {"HSE06": ["0.35: up, filled, 64% on Mo, 29% on Te, 6% on B", "1.29: down, empty, 67% on Mo, 26% on Te, 7% on B"], "r²SCAN+rVV10 with spin–orbit coupling": ["0.33: filled", "0.82: empty"]}, "nearest_atoms": ["B 0.00 0.00 0.00", "Mo -1.83 -1.05 0.00", "Mo 2.11 -0.88 0.00", "Mo 0.29 2.27 0.00", "Te 0.19 -1.88 1.73", "Te 0.19 -1.88 -1.73", "Te -1.53 1.10 -1.73", "Te -1.53 1.10 1.73", "Te 2.04 1.18 1.80", "Te 2.04 1.18 -1.80", "Mo 0.20 -3.94 0.00", "Mo -3.31 2.15 0.00"], "next_states_found": [{"higher_by_eV": {"HSE06": 0.15}, "net_spin_μB": 1, "structure": "One B lies in the sheet's middle plane, in a hollow, with 3 Mo at 2.06, 2.22 and 2.28 Å and 4 Te at 2.49 (×2) and 2.52 (×2) Å. Its moments are opposed (a broken-symmetry state), so this isn't a true gap between multiplets."}]}, {"charge": -1, "method": "HSE06", "net_spin_μB": 0, "structure": "One B lies in the sheet's middle plane, in a hollow, with 3 Mo at 2.25 Å.", "Bader_charges_e": ["B -0.25"], "one_electron_levels_in_the_gap_eV": {"HSE06": ["0.32 (×2): filled, 60% on Mo, 32% on Te, 8% on B"], "r²SCAN+rVV10 with spin–orbit coupling": ["0.19 (×2): filled", "0.33 (×2): filled"]}, "charge_correction_eV": 0.64, "nearest_atoms": ["B 0.00 0.00 -0.01", "Mo 1.95 -1.12 -0.01", "Mo 0.00 2.25 -0.01", "Mo -1.95 -1.12 -0.01", "Te 1.76 1.02 -1.73", "Te 0.00 -2.03 -1.73", "Te -1.76 1.02 -1.73", "Te -1.76 1.02 1.72", "Te 1.76 1.02 1.72", "Te 0.00 -2.03 1.72", "Mo 3.54 2.04 0.00", "Mo 0.00 -4.09 0.00", "Mo -3.54 2.04 -0.01"]}], "lowest_neutral_shapes_of_the_search": [{"method": "r²SCAN+rVV10, roughly, in the small cell", "above_the_lowest_eV": 0.0, "net_spin_μB": 1, "structure": "One B lies in the sheet's middle plane, in a hollow, with 3 Mo at 2.11 and 2.30 (×2) Å and 4 Te at 2.58 Å."}, {"method": "r²SCAN+rVV10, roughly, in the small cell", "above_the_lowest_eV": 0.02, "net_spin_μB": 1, "structure": "One B lies in the sheet's middle plane, with 3 Mo at 2.15 (×2) and 2.42 Å and 2 Te at 2.47 Å."}, {"method": "r²SCAN+rVV10, roughly, in the small cell", "above_the_lowest_eV": 0.16, "net_spin_μB": 1, "structure": "One B lies in the sheet's middle plane, in a hollow, with 3 Mo at 2.06, 2.22 and 2.30 Å and 4 Te at 2.50 (×2) and 2.54 (×2) Å. Of the host's atoms, these have drawn together: Mo–Mo from 3.54 to 3.19 Å."}, {"method": "r²SCAN+rVV10, roughly, in the small cell", "above_the_lowest_eV": 1.29, "net_spin_μB": 1, "structure": "One B lies 0.65 Å from the sheet's middle plane, in a hollow, with 3 Mo at 2.06, 2.17 and 2.26 Å and 2 Te at 2.11 and 2.57 Å. Of the host's atoms, these have drawn apart: Mo–Te from 2.72 to 3.97 Å."}], "run_times": ["r²SCAN+rVV10 single point in our DFT code (36 atoms): 14 s on 4 vCPUs (AMD EPYC).", "r²SCAN+rVV10 rough relaxations of the search, up to eight in turn, in our DFT code, 18 runs (37 atoms): 49 to 2,550 s each on 4 vCPUs (AMD EPYC, Intel Xeon).", "relaxations with a learned potential, and not DFT (37 atoms): 8 s on one shared H100.", "relaxations with the learned potential PET-MAD, and not DFT (37 atoms): 179 s on 16 vCPUs (AMD EPYC).", "r²SCAN+rVV10 single point in our DFT code, 5 runs (108 to 109 atoms): 38 to 225 s each on 16 vCPUs (AMD EPYC, Intel Xeon).", "r²SCAN+rVV10 relaxation in our DFT code, 11 runs (109 atoms): 74 to 1,041 s each on 16 vCPUs (AMD EPYC, Intel Xeon).", "HSE06 single point in our DFT code (108 atoms): 14 s on one H100.", "HSE06 relaxation in our DFT code, 4 runs (109 atoms): 255 to 1,854 s each on 16 vCPUs (AMD EPYC, Intel Xeon).", "HSE06 relaxation in our DFT code, 4 runs (109 atoms): 13 to 24 s each on one H200.", "HSE06 search for a lower electronic state in our DFT code, 3 runs (109 atoms): 46 to 60 s each on one H200.", "r²SCAN+rVV10 search for a lower electronic state in our DFT code, 3 runs (109 atoms): 338 to 456 s each on 16 vCPUs (AMD EPYC).", "screened hybrid single point in our DFT code (108 atoms): 31 s on one H200.", "screened hybrid single point with a search for a lower electronic state in our DFT code, 3 runs (109 atoms): 47 to 137 s each on one H200.", "rev-vdW-DF2 single point in our DFT code (108 atoms): 26 s on 16 vCPUs (AMD EPYC).", "rev-vdW-DF2 relaxation with a search for a lower electronic state in our DFT code, 3 runs (109 atoms): 52 to 192 s each on 16 vCPUs (AMD EPYC, Intel Xeon).", "r²SCAN+rVV10 spin–orbit single point in our DFT code (108 atoms): 15 s on one H200.", "r²SCAN+rVV10 spin–orbit single point with a search for a lower electronic state in our DFT code, 3 runs (109 atoms): 21 to 49 s each on one H200."]}